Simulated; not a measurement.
{"series": "Ions by the loss of X from Ge(NH2)X2, in the gas", "what_changes": "the ligand X", "about": "These values are gathered from the members' own records, and the series may have further members that aren't given here. A pair of members is compared in the methods that have both. The methods disagree on it if two put it in opposite orders, each by more than any stated margin, and it's otherwise too close to tell if one is within that margin. Signs are counted likewise. A percentage is null where the mean size is within the margin. Agreement between methods doesn't show that they're right.", "quantities": [{"quantity": "the threshold at 0 K of dissociative attachment, with the electron on what is lost, in eV", "methods_and_checks": ["A threshold is the least energy that an electron has to bring for the parts at rest, with no barrier or resonance calculated, and a negative one means that the step gives out energy. Single points in PySCF, in a triple-zeta basis with diffuse functions (quadruple zeta for CCSD(T)), on ωB97X-D3(BJ) structures, with a shared spin–orbit shift and, unless the value is vertical, zero-point energy. A member may never have been made. Each ion has the lowest form that any start reached. Other isomers weren't searched for, and may lie lower. Thresholds of attachment aren't checked against measurements."], "members": [{"member": "e⁻ + GeH2(NH2) → GeH(NH2) + H⁻ (X = H)", "ωB97M-V": 0.88, "PBE0-D3(BJ)": 1.14, "r²SCAN-D4": 1.15, "B2GP-PLYP-D3(BJ)": 1.14, "CCSD(T)": 0.96}, {"member": "e⁻ + GeMe2(NH2) → GeMe(NH2) + CH3⁻ (X = Me)", "ωB97M-V": 1.38, "PBE0-D3(BJ)": 1.62, "r²SCAN-D4": 1.59, "B2GP-PLYP-D3(BJ)": 1.51, "CCSD(T)": 1.41}, {"member": "e⁻ + GeF2(NH2) → GeF(NH2) + F⁻ (X = F)", "ωB97M-V": -0.28, "PBE0-D3(BJ)": -0.09, "r²SCAN-D4": 0.03, "B2GP-PLYP-D3(BJ)": -0.24, "CCSD(T)": -0.23}, {"member": "e⁻ + GeCl2(NH2) → GeCl(NH2) + Cl⁻ (X = Cl)", "ωB97M-V": -1.7, "PBE0-D3(BJ)": -1.47, "r²SCAN-D4": -1.43, "B2GP-PLYP-D3(BJ)": -1.61, "CCSD(T)": -1.66}], "agreement": {"margin": 0.05, "all methods": {"on_each_member's_sign": {"agree": 3, "disagree": 0, "too_close_to_tell": 1}, "on_each_pair's_order": {"agree": 6, "disagree": 0}}, "PBE0-D3(BJ) against ωB97M-V": {"on_each_member's_sign": {"agree": 4, "disagree": 0}, "on_each_pair's_order": {"agree": 6, "disagree": 0}, "mean_difference": 0.23, "mean_absolute_difference_as_percent_of_the_mean_size": 21.7, "mean_absolute_difference_in_changes_between_members_as_percent_of_their_mean_size": 2.1}, "r²SCAN-D4 against ωB97M-V": {"on_each_member's_sign": {"agree": 3, "disagree": 0, "too_close_to_tell": 1}, "on_each_pair's_order": {"agree": 6, "disagree": 0}, "mean_difference": 0.265, "mean_absolute_difference_as_percent_of_the_mean_size": 25.0, "mean_absolute_difference_in_changes_between_members_as_percent_of_their_mean_size": 2.9}, "B2GP-PLYP-D3(BJ) against ωB97M-V": {"on_each_member's_sign": {"agree": 4, "disagree": 0}, "on_each_pair's_order": {"agree": 6, "disagree": 0}, "mean_difference": 0.13, "mean_absolute_difference_as_percent_of_the_mean_size": 12.3, "mean_absolute_difference_in_changes_between_members_as_percent_of_their_mean_size": 6.7}, "CCSD(T) against ωB97M-V": {"on_each_member's_sign": {"agree": 4, "disagree": 0}, "on_each_pair's_order": {"agree": 6, "disagree": 0}, "mean_difference": 0.05, "mean_absolute_difference_as_percent_of_the_mean_size": 4.7, "mean_absolute_difference_in_changes_between_members_as_percent_of_their_mean_size": 1.5}}}, {"quantity": "the threshold at 0 K of dissociative ionisation, in eV", "methods_and_checks": ["A threshold is the least energy that an electron has to bring for the parts at rest, with no barrier or resonance calculated, and a negative one means that the step gives out energy. Single points in PySCF, in a triple-zeta basis with diffuse functions (quadruple zeta for CCSD(T)), on ωB97X-D3(BJ) structures, with a shared spin–orbit shift and, unless the value is vertical, zero-point energy. A member may never have been made. Each ion has the lowest form that any start reached. Other isomers weren't searched for, and may lie lower. The check that follows covers only the members that are marked as within it. On 16 measured thresholds of dissociative ionisation (of halomethanes, three hydrides and three carbonyls), ωB97M-V is off by a mean of 0.25 eV (2.1%), which passes the limit of 3% that was set beforehand, as do its trends."], "members": [{"member": "e⁻ + GeH2(NH2) → GeH(NH2)⁺ + H + 2 e⁻ (X = H)", "ωB97M-V": 10.35, "PBE0-D3(BJ)": 10.35, "r²SCAN-D4": 10.44, "B2GP-PLYP-D3(BJ)": 10.3, "CCSD(T)": 10.44}, {"member": "e⁻ + GeMe2(NH2) → GeMe(NH2)⁺ + CH3 + 2 e⁻ (X = Me)", "ωB97M-V": 9.6, "PBE0-D3(BJ)": 9.6, "r²SCAN-D4": 9.5, "B2GP-PLYP-D3(BJ)": 9.57, "CCSD(T)": 9.69}, {"member": "e⁻ + GeF2(NH2) → GeF(NH2)⁺ + F + 2 e⁻ (X = F)", "ωB97M-V": 12.67, "PBE0-D3(BJ)": 12.7, "r²SCAN-D4": 12.9, "B2GP-PLYP-D3(BJ)": 12.76, "CCSD(T)": 12.85}, {"member": "e⁻ + GeCl2(NH2) → GeCl(NH2)⁺ + Cl + 2 e⁻ (X = Cl)", "ωB97M-V": 11.4, "PBE0-D3(BJ)": 11.45, "r²SCAN-D4": 11.53, "B2GP-PLYP-D3(BJ)": 11.37, "CCSD(T)": 11.41}], "agreement": {"margin": 0.05, "all methods": {"on_each_member's_sign": {"agree": 4, "disagree": 0}, "on_each_pair's_order": {"agree": 6, "disagree": 0}}, "PBE0-D3(BJ) against ωB97M-V": {"on_each_member's_sign": {"agree": 4, "disagree": 0}, "on_each_pair's_order": {"agree": 6, "disagree": 0}, "mean_difference": 0.02, "mean_absolute_difference_as_percent_of_the_mean_size": 0.2, "mean_absolute_difference_in_changes_between_members_as_percent_of_their_mean_size": 1.8}, "r²SCAN-D4 against ωB97M-V": {"on_each_member's_sign": {"agree": 4, "disagree": 0}, "on_each_pair's_order": {"agree": 6, "disagree": 0}, "mean_difference": 0.0875, "mean_absolute_difference_as_percent_of_the_mean_size": 1.2, "mean_absolute_difference_in_changes_between_members_as_percent_of_their_mean_size": 10.0}, "B2GP-PLYP-D3(BJ) against ωB97M-V": {"on_each_member's_sign": {"agree": 4, "disagree": 0}, "on_each_pair's_order": {"agree": 6, "disagree": 0}, "mean_difference": -0.005, "mean_absolute_difference_as_percent_of_the_mean_size": 0.5, "mean_absolute_difference_in_changes_between_members_as_percent_of_their_mean_size": 4.1}, "CCSD(T) against ωB97M-V": {"on_each_member's_sign": {"agree": 4, "disagree": 0}, "on_each_pair's_order": {"agree": 6, "disagree": 0}, "mean_difference": 0.0925, "mean_absolute_difference_as_percent_of_the_mean_size": 0.8, "mean_absolute_difference_in_changes_between_members_as_percent_of_their_mean_size": 5.0}}}, {"quantity": "the threshold at 0 K of dissociative attachment, with the electron on what remains, in eV", "methods_and_checks": ["A threshold is the least energy that an electron has to bring for the parts at rest, with no barrier or resonance calculated, and a negative one means that the step gives out energy. Single points in PySCF, in a triple-zeta basis with diffuse functions (quadruple zeta for CCSD(T)), on ωB97X-D3(BJ) structures, with a shared spin–orbit shift and, unless the value is vertical, zero-point energy. A member may never have been made. Each ion has the lowest form that any start reached. Other isomers weren't searched for, and may lie lower. Thresholds of attachment aren't checked against measurements."], "members": [{"member": "e⁻ + GeH2(NH2) → GeH(NH2)⁻ + H (X = H)", "ωB97M-V": 1.54, "PBE0-D3(BJ)": 1.5, "r²SCAN-D4": 1.54, "B2GP-PLYP-D3(BJ)": 1.55, "CCSD(T)": 1.54}, {"member": "e⁻ + GeMe2(NH2) → GeMe(NH2)⁻ + CH3 (X = Me)", "ωB97M-V": 1.53, "PBE0-D3(BJ)": 1.53, "r²SCAN-D4": 1.37, "B2GP-PLYP-D3(BJ)": 1.54, "CCSD(T)": 1.49}, {"member": "e⁻ + GeF2(NH2) → GeF(NH2)⁻ + F (X = F)", "ωB97M-V": 2.96, "PBE0-D3(BJ)": 2.94, "r²SCAN-D4": 3.1, "B2GP-PLYP-D3(BJ)": 3.02, "CCSD(T)": 3.01}, {"member": "e⁻ + GeCl2(NH2) → GeCl(NH2)⁻ + Cl (X = Cl)", "ωB97M-V": 1.38, "PBE0-D3(BJ)": 1.48, "r²SCAN-D4": 1.54, "B2GP-PLYP-D3(BJ)": 1.41, "CCSD(T)": 1.35}], "agreement": {"margin": 0.05, "all methods": {"on_each_member's_sign": {"agree": 4, "disagree": 0}, "on_each_pair's_order": {"agree": 3, "disagree": 1, "too_close_to_tell": 2}}, "PBE0-D3(BJ) against ωB97M-V": {"on_each_member's_sign": {"agree": 4, "disagree": 0}, "on_each_pair's_order": {"agree": 3, "disagree": 0, "too_close_to_tell": 3}, "mean_difference": 0.01, "mean_absolute_difference_as_percent_of_the_mean_size": 2.2, "mean_absolute_difference_in_changes_between_members_as_percent_of_their_mean_size": 9.3}, "r²SCAN-D4 against ωB97M-V": {"on_each_member's_sign": {"agree": 4, "disagree": 0}, "on_each_pair's_order": {"agree": 3, "disagree": 1, "too_close_to_tell": 2}, "mean_difference": 0.035, "mean_absolute_difference_as_percent_of_the_mean_size": 6.2, "mean_absolute_difference_in_changes_between_members_as_percent_of_their_mean_size": 23.2}, "B2GP-PLYP-D3(BJ) against ωB97M-V": {"on_each_member's_sign": {"agree": 4, "disagree": 0}, "on_each_pair's_order": {"agree": 5, "disagree": 0, "too_close_to_tell": 1}, "mean_difference": 0.0275, "mean_absolute_difference_as_percent_of_the_mean_size": 1.5, "mean_absolute_difference_in_changes_between_members_as_percent_of_their_mean_size": 3.6}, "CCSD(T) against ωB97M-V": {"on_each_member's_sign": {"agree": 4, "disagree": 0}, "on_each_pair's_order": {"agree": 5, "disagree": 0, "too_close_to_tell": 1}, "mean_difference": -0.005, "mean_absolute_difference_as_percent_of_the_mean_size": 1.6, "mean_absolute_difference_in_changes_between_members_as_percent_of_their_mean_size": 6.3}}}]}